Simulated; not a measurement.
{"formula": "Na3LaPu2Te6", "space_group": "C2/m", "property": "band gap", "method": {"name": "HSE06, without phonons or spin–orbit coupling", "program": "dft", "known_error": "We have no test on such magnets, and in our tests on four magnetic dioxides of actinides HSE06 missed the measured gap by 0.3 eV on average."}, "notes": ["The least direct gap is taken within one spin.", "Spin–orbit coupling, which is left out, splits a partly filled f shell, and may change this gap markedly.", "Coordinates of k are in the reciprocal axes of the conventional cell.", "The remaining notes are on the crystal's structure and ground state.", "A partly filled 5f shell has several states in r²SCAN, and a calculation can end in one that is up to 0.1 eV per atom above the lowest, with another gap and another ranking of the magnetic orders.", "r²SCAN+rVV10 can choose the wrong magnetic order, or give one to a crystal that really has none."], "caution": "The crystal's structure or ground state is in some doubt; see the notes after the results.", "values": {"band_gap_eV": 1.44, "gap_type": "indirect", "valence_top_at": "Γ", "conduction_bottom_at": "zone-boundary point k = (0, 1, 0)", "least_direct_gap_eV": 1.66, "least_direct_gap_at": "Γ", "band_gap_with_spin_orbit_eV": null}, "structure": {"cell": {"a": 7.915, "b": 13.608, "c": 7.808, "beta": 109.57}, "sites": [["Na", "2a", 0, 0, 0], ["Na", "4g", 0, 0.3349, 0], ["La", "2d", 0, 0.5, 0.5], ["Pu", "4h", 0, 0.1669, 0.5], ["Te", "4i", 0.2409, 0, 0.7415], ["Te", "8j", 0.2496, 0.3302, 0.7416]], "relaxed_in": "r²SCAN+rVV10", "starting_structure": "a calculated one from the Alexandria database"}, "ground_state": {"method": "r²SCAN+rVV10", "program": "dft", "energy_above_hull_meV_per_atom": 0, "band_gap_eV": 0.39, "band_gap_with_spin_orbit_eV": 0.36, "magnetic_order": "ferromagnetic", "kind_of_order_is_decided_in_this_method": false}, "notes_on_the_results": {"notes": ["Both edges belong to the majority spin.", "HSE06 with spin–orbit coupling isn't set up here for magnets. The change that the coupling makes in r²SCAN+rVV10 would leave a gap of 1.41 eV, but what it does to this partly filled shell there needn't hold in HSE06.", "The remaining notes are on the crystal's structure and ground state.", "The ground state's moments on plutonium are the spins alone, without the orbital moments that spin–orbit coupling brings. The real moments on plutonium, and their order, may be quite different, or they may vanish.", "The magnetic order is undecided, since the lowest states are too close to rank with confidence.", "The gap depends on the order: in r²SCAN+rVV10 and on the same k-points, another state, with opposed spins and no net moment, has a gap that is 0.08 eV wider."]}, "run_times": {"this_property": ["HSE06 single point with band energies, 2 runs (12 atoms, 3×3×3 k-mesh, bands at 5 k-points, spin-polarised): 9.4 to 18 min each on 16 vCPUs (Intel Xeon).", "PBEsol+U single point, 2 runs (12 atoms, 8 k-points, spin-polarised): 12 to 43 s each on 4 vCPUs (Intel Xeon).", "PBEsol+U search for the lowest filling of the orbitals (12 atoms, 8 k-points, spin-polarised, light settings): 1.9 min on 4 vCPUs (Intel Xeon).", "Together these used 7.4 vCPU-hours."]}}